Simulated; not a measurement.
{"formula": "BaHgSe2", "space_group": "Pmc2_1", "property": "point defect", "of": {"defect": "interstitial Ba"}, "method": {"name": "r²SCAN+rVV10 supercell at one k-point, searched from several starting structures in PBEsol, corrected for its size, and set against HSE06's band edges", "program": "VASP 6.6.1, with our DFT code for the band edges and the permittivity, and pydefect 0.10.1 for the correction"}, "notes": ["Charges from +2 to 0 were calculated, in a supercell of 64 atoms whose images lie 11.6 Å apart. There, at one mean-value k-point, away from Γ, VASP relaxed seven defect structures with PBEsol, and then, with r²SCAN+rVV10, the best at each charge that the defect held. A relaxation stops, often at its first step in the second functional, once it is predicted to gain under 4 meV more in the first or 8 meV in the second, and that gain is counted. One that runs out of steps may have up to 50 meV left. The size correction (after Kumagai and Oba) uses a static permittivity of 13.6 to 16.4 by axis.", "Only its likeliest places were calculated, so a lower one may have been missed. Only the nearest neighbours are listed, so longer bonds may be left out.", "The remaining notes are on the crystal's structure and ground state.", "Without spin–orbit coupling, a narrow gap in r²SCAN+rVV10 of a compound of Sb, Te, Hg or Tl can be too wide as well as too narrow."], "caution": "Some of these results are doubtful; see the notes after them.", "structure": {"cell": {"a": 4.374, "b": 14.906, "c": 7.608}, "sites": [["Ba", "2a", 0, 0.1012, 0], ["Ba", "2a", 0, 0.3916, 0.3201], ["Hg", "2b", 0.5, 0.1433, 0.5066], ["Hg", "2b", 0.5, 0.3515, 0.8395], ["Se", "2a", 0, 0.2263, 0.621], ["Se", "2b", 0.5, 0.0164, 0.2755], ["Se", "2b", 0.5, 0.2603, 0.1116], ["Se", "2b", 0.5, 0.4701, 0.6113]], "relaxed_in": "r²SCAN+rVV10", "starting_structure": "a measured one from the Crystallography Open Database"}, "values": {"host_band_gap_eV": 1.56, "stable_charges": [2, 0], "further_charges_may_be_stable": true, "transition_levels": [{"charges": "+2/0", "above_valence_band_eV": 0.92, "below_conduction_band_eV": 0.65}], "formation_energy_with_fermi_level_at_valence_band_top_eV": {"+2": 0.1, "0": 1.93}, "formation_energy_with_fermi_level_in_mid_gap_eV": 1.66, "growth_for_these_energies": {"favours_the_defect": "most", "chemical_potentials_from_elements_at_0_K_eV": {"Ba": -4.2}, "in_equilibrium_with": ["elemental Hg", "solid Ba₂HgSe₃ (structure by analogy)"]}, "opposite_growth": {"chemical_potentials_from_elements_at_0_K_eV": {"Ba": -4.83}, "in_equilibrium_with": ["solid HgSe from the Materials Project", "solid Ba₂HgSe₅ (structure by analogy)"], "adds_to_formation_energy_eV": 0.63}}, "ground_state": {"method": "r²SCAN+rVV10", "program": "our DFT code", "energy_above_hull_meV_per_atom": 0, "magnetic_order": "none"}, "notes_on_the_results": {"notes": ["Aligned by the mean electrostatic potential, HSE06's valence-band top lies 0.25 eV below r²SCAN+rVV10's, and its conduction-band bottom 0.16 eV above r²SCAN+rVV10's, whose gap is 1.15 eV with the supercell's settings. These values leave out spin–orbit coupling, which narrows the ground state's gap by 0.08 eV. Unless it is said below, a deep level stays put while those edges move, so its depth changes by that edge's shift.", "The level (+2/0) takes more than one electron at once, but there the charge +1 lies 0.09 eV higher with its electron self-trapped (and its self-interaction taken out), so near that a negative U isn't shown.", "At a charge of +2, it has 7 Se at 3.23 to 3.41 Å, 2 Hg at 3.38 Å and 2 Ba at 3.59 to 3.66 Å, and 2 Hg atoms have moved 1.1 Å away from it. At a charge of 0, it has 7 Se at 3.17 to 3.61 Å, 2 Hg at 3.49 to 3.52 Å and 2 Ba at 3.70 to 3.75 Å, and one Hg atom has moved 1.6 Å away from it.", "From its element at 0 K, whatever else that would form, it costs 4.20 eV less.", "The following capture's numbers are only for information, and aren't settled, since one of its two states is never stable. At a charge of +1 the defect can capture a hole from the valence-band top, which frees 1.01 eV. The atoms then move, by 13.0 amu^½ Å in mass-weighted distance, and give 0.66 eV to phonons, so the emission peaks at 0.35 eV. Of that relaxation, 0.11 eV is the correction for the cell's size, mostly for the ions' polarisation beyond it. The motion and its forces are only those within the cell. By the forces that set off that motion, the phonons' mean energy is 10 meV, and so the Huang–Rhys factor is 64. That makes the band 0.19 eV wide at half its height in the cold, and 0.44 eV at 300 K. The two states' parabolas cross 0.05 eV up, which is the classical barrier to capture without light. Any error in HSE06's gap passes into these energies. This capture is at the level (+2/+1), 1.01 eV above the valence-band top and 0.55 eV below the conduction-band bottom. That isn't among the levels above, since the state at a charge of +1 misses being stable by 0.09 eV where it comes nearest. In that state the electron traps itself. 28% of its orbital is on one Hg, with 33% in all on three Se nearby. The Hg's 3 bonds to Se, of 2.63 Å, lengthen by between 0.16 and 0.24 Å. The Hg moves 0.72 Å relative to those neighbours.", "No run was made at a negative charge, since the search stops where PBEsol shows no level of the defect's own for more electrons, so such a state isn't ruled out.", "With the Fermi level at the valence-band top, the formation energy is 1.11 eV at a charge of +1. By these runs that charge is never stable."], "on_the_method": {"known_error": "This sort of defect wasn't checked systematically, but donors' levels deeper than 0.1 eV were 0.4 eV from measured ones on average, and anion vacancies' 0.6 eV; formation energies were 0.5 eV off for Schottky and Frenkel pairs, nearly all in halides, and a like calculation of neutral oxygen vacancies was 0.8 eV off."}}, "run_times": {"this_property": ["Our DFT code, r²SCAN single point, 2 runs (16 atoms): 19 s (24 k-points) and 53 s (80 k-points) on 4 vCPUs (AMD EPYC).", "Our DFT code, r²SCAN single point with band energies (16 atoms, 24 k-points, bands at 44 k-points): 22 s on 16 vCPUs (Intel Xeon).", "Our DFT code, r²SCAN single point with band energies, 2 runs (16 atoms, 24 k-points): 22 s (bands at 7 k-points) and 26 s (bands at 8 k-points) on 4 vCPUs (AMD EPYC).", "Our DFT code, HSE06 single point with band energies (16 atoms, 30 k-points, bands at 2 k-points): 3.6 min on 32 vCPUs (Intel Xeon).", "Our DFT code, r²SCAN single point with band energies (16 atoms, 40 k-points, bands at 4 k-points): 28 s on 4 vCPUs (AMD EPYC).", "Our DFT code, r²SCAN DFPT Γ-point phonons, permittivity and Born charges with their ground state (16 atoms, 60 k-points, 180-point k-mesh for the density and further k-points of its own for the field's response): 4.5 min on 16 vCPUs (AMD EPYC).", "pydefect, finite-size charge corrections, 10 runs: 2 to 4 s each on 4 vCPUs, summing to 25 s.", "Its runs, timed or not, include those on the perfect crystal, and any on an element, but not those behind its hull of competing phases."]}}